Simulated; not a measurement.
{"formula": "ZrSiO4", "space_group": "I4_1/amd", "property": "an insulator's quasiparticle gap, as photoemission measures it", "method": {"name": "G₀W₀, starting from the crystal as relaxed in r²SCAN", "program": "dft", "settings": {"start": "r²SCAN"}, "as_run": ["G₀W₀ from r²SCAN, by the DFT code, on the structure that r²SCAN relaxed in the DFT code, with the screening's full dependence on frequency and without spin–orbit coupling or phonons."], "by_quantity": ["band gap, least direct gap: G₀W₀ from r²SCAN"], "in_general": "One step of many-body perturbation theory corrects a starting functional's band edges for screened exchange and correlation. Excitons, phonons and spin–orbit coupling, which usually lower absorption edges, are left out. Started from r²SCAN it averaged 0.1 eV above 24 simple solids' measured gaps, and started from HSE06 0.3, scattering by 0.2. From r²SCAN, shallow filled d levels left gaps too narrow, by 1.4 eV in CuCl and 0.5 in ZnO, probably partly because our basis is incomplete. The DFT code calculates the quasiparticle levels. Our own scripts extrapolate them in plane waves and k-points, interpolate the corrections onto the crystal's denser bands, and for heavy atoms may estimate spin–orbit coupling from its effect in r²SCAN."}, "notes": ["G₀W₀ from r²SCAN, by the DFT code, on the structure that r²SCAN relaxed in the DFT code, with the screening's full dependence on frequency and without spin–orbit coupling or phonons."], "caution": "Some of these results are doubtful; see the notes after them.", "values": {"band_gap_by_G₀W₀_from_r²SCAN_in_eV": 7.3, "least_direct_gap_by_G₀W₀_from_r²SCAN_in_eV": 7.59, "excess_of_the_least_direct_gap_over_the_band_gap_by_G₀W₀_from_r²SCAN_in_eV": 0.28}, "structure": {"origin_choice": 2, "cell": {"a": 6.624, "c": 5.988}, "sites": [["Zr", "4a", 0, 0.75, 0.125], ["Si", "4b", 0, 0.25, 0.375], ["O", "16h", 0, 0.066, 0.1959]], "relaxed_in": "r²SCAN", "starting_structure": "a measured one from the Crystallography Open Database"}, "notes_on_the_results": {"notes": ["Band gap by G₀W₀: 7.30 eV, indirect, from Γ to a point near k = (0.46, 0.39, 0.49). The least direct gap is 7.59 eV, at Γ. Here k is in the reciprocal axes of the conventional cell.", "In r²SCAN, G₀W₀'s two edge states lie 5.24 eV apart. With bare exact exchange in place of r²SCAN's exchange and correlation they would lie 16.5 eV apart, so screening takes back 9.2 eV. The quasiparticles' weights Z are 0.78 at the top and 0.81 at the bottom.", "Convergence: 64 k-points, with the screening and the empty bands cut off at 100 eV, give an unconverged 6.92 eV. Extrapolating the mesh, from 32 and 64 points, changes that by 0.00 eV. Extrapolating the basis, by runs with harder PAW files and cutoffs of up to 260 eV on a coarser mesh, and by a remainder that is fitted to higher cutoffs in small cells, changes it by +0.38 eV. An edge lies between the mesh's points, where the correction is interpolated. The numerical error is about ±0.08 eV, mostly from the basis.", "Spin–orbit coupling changes r²SCAN's gap by under 0.02 eV."], "on_the_method": {"caveats": ["An edge lies between the mesh's points, where the correction is interpolated. The numerical error is about ±0.08 eV, mostly from the basis."], "uncertainty_of_the_calculation": {"band gap": "0.08 eV"}}}, "run_times": {"this_calculation": ["G₀W₀@r²SCAN quasiparticle energies with their ground state, 6 runs (12 atoms): from 14 s (4 k-points, 338 bands, 100 eV screening cutoff) to 4.3 min (4×4×4 k-mesh, 338 bands, 100 eV screening cutoff) on 4 vCPUs (Intel Xeon), summing to 11 min.", "r²SCAN+SOC single point with band energies (12 atoms, 4×4×4 k-mesh, with a search for the band edges over many further k-points): 72 s on 16 vCPUs (Intel Xeon).", "r²SCAN single point with band energies (12 atoms, 4×4×4 k-mesh, bands at 3 k-points): 2 s on 4 vCPUs (Intel Xeon).", "Together these used 65 vCPU-minutes."]}}